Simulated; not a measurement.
{"formula": "CrNiSb2", "space_group": "P-3m1", "property": "magnetic moments under pressure", "method": {"name": "r²SCAN, from cells of slightly less and more volume with the shape and atoms relaxed, at 0 K", "program": "dft", "known_error": "In our tests of r²SCAN on three strongly magnetic metals, the net moment's fall with pressure was within 12% of the measured one in two of them, but three times too small in YFe₂, and in 29 crystals whose d ln m/d ln V was 1 or more, another meta-GGA found no magnetic order in half, and typically differed by a factor of two in the rest."}, "notes": ["The values leave out spin–orbit coupling.", "The remaining notes are on the crystal's structure and ground state.", "r²SCAN puts the magnetic metals Cr, Fe and Co too low in energy beside many of their compounds, so one that has been made can seem unstable, most of all where that element is among its competing phases.", "r²SCAN can give a metal moments that are too large, or that the real one lacks, and can choose the wrong order."], "structure": {"cell": {"a": 4.026, "c": 5.478}, "sites": [["Cr", "1a", 0, 0, 0], ["Ni", "1b", 0, 0, 0.5], ["Sb", "2d", "1/3", "2/3", 0.2815]], "relaxed_in": "r²SCAN", "starting_structure": "a calculated one from the Alexandria database"}, "values": {"log_moment_slope_with_log_volume": 0.72, "hydrostatic_bulk_modulus_GPa": 90.2}, "ground_state": {"method": "r²SCAN", "program": "dft", "energy_above_hull_meV_per_atom": 44, "magnetic_order": "antiferromagnetic"}, "notes_on_the_results": {"notes": ["With 2% less and more volume (steps of 0.02 in ln V), and the shape and atoms relaxed, in the same magnetic order, the pressure changes by +1.89 and −1.71 GPa, which is a bulk modulus of 90.2 GPa. Each 1% of volume changes a by 0.31% and c by 0.38%.", "The integral of the spin density's size, which is 1.06 μB per atom, changes by −1.47% when squeezed and by +1.41% when stretched, so d ln m/d ln V is 0.72."]}, "run_times": {"this_property": ["r²SCAN relaxation in a fixed cell, 5 runs (8 atoms, 576 k-points, spin-polarised): from 14 s (1 step) to 45 s (3 steps) on 16 vCPUs (Intel Xeon), summing to 2.3 min."]}}